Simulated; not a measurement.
{"formula": "SrHfSiO5", "space_group": "C2/c", "property": "band gap", "method": {"name": "HSE06, without phonons or spin–orbit coupling, but for the values that name the coupling", "program": "dft"}, "notes": ["HSE06's band edges were sought on its k-mesh, at points where the ground state's bands lie at or near their edges, and where its own levels pointed to a narrower gap. So a place that symmetry doesn't fix is usually taken from those bands, and is only rough.", "The change that spin–orbit coupling makes to the gap is from HSE06 made self-consistent with it.", "Coordinates of k are in the reciprocal axes of the conventional cell."], "values": {"band_gap_eV": 6.47, "gap_type": "indirect", "valence_top_at": "near k = (0.48, 0.04, −0.02)", "conduction_bottom_at": "Γ", "least_direct_gap_eV": 6.52, "least_direct_gap_at": "Γ", "band_gap_with_spin_orbit_eV": 6.45, "least_direct_gap_with_spin_orbit_eV": 6.5}, "structure": {"cell": {"a": 6.871, "b": 9.138, "c": 7.437, "beta": 113.7}, "sites": [["Sr", "4e", 0, 0.334, 0.25], ["Hf", "4a", 0, 0, 0], ["Si", "4e", 0, 0.6833, 0.25], ["O", "4e", 0, 0.0766, 0.25], ["O", "8f", 0.0956, 0.2129, 0.6234], ["O", "8f", 0.1809, 0.4265, 0.9016]], "relaxed_in": "r²SCAN", "starting_structure": "a calculated one from the Alexandria database"}, "ground_state": {"method": "r²SCAN", "program": "dft", "energy_above_hull_meV_per_atom": 8, "band_gap_eV": 5.34, "band_gap_with_spin_orbit_eV": 5.31, "magnetic_order": "none"}, "notes_on_the_results": {"on_the_method": {"known_error": "In our tests on 19 crystals other than halides to which it gave over 6 eV, HSE06 missed the measured gap, mostly an edge of absorption, by 0.65 eV on average, and was usually too narrow."}}, "run_times": {"this_property": ["HSE06 single point with band energies, 2 runs (16 atoms): 15 s (3×3×3 k-mesh, bands at 1 k-point) and 18 s (24 k-points, bands at 4 k-points) on 16 vCPUs (AMD EPYC).", "HSE06+SOC single point with band energies (16 atoms, 3×3×3 k-mesh, bands at 1 k-point): 2.0 min on 16 vCPUs (AMD EPYC).", "Together these used 41 vCPU-minutes."]}}